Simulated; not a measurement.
{"formula": "RaCrF4", "space_group": "I4/mcm", "property": "magnetic ordering temperature, exchange couplings and magnons", "method": {"name": "r²SCAN+U (U = 1 eV on Cr) fit to collinear orders' energies, with a classical Monte Carlo", "program": "The DFT code and UppASD 6.0.2", "known_error": "On oxides and fluorides with a U it was mostly too low, and came within a quarter of the measured ordering temperature for 7 of 9 in our first test but only 1 of 11 in a second, where it gave 0.1 to 2 times the measured one, and it was far too high for a ferromagnetic iodide."}, "notes": ["These values belong to the calculated collinear order, which may well not be the real one, and another order would have others.", "The couplings are from the energies of collinear orders, with the relaxed crystal held. 14 runs were made, in cells of up to 24 atoms. The k-meshes have 24 to 75 points.", "The model leaves out anisotropy, which can hold a collinear order against a small gain.", "The Curie–Weiss temperature is much rougher than an ordering temperature, and can have the wrong sign where couplings compete.", "A coupling's neighbours are the number of such pairs that an atom of its first site has, on average.", "With the same couplings, quantum spins S would have mean-field and Curie–Weiss temperatures (S + 1)/S times as large as these classical ones.", "With a U the couplings and magnons may still be too strong. Classical spins order too low, which can hide that in the temperature.", "The values leave out spin–orbit coupling.", "The remaining notes are on the crystal's structure and ground state.", "Nearly all the compounds of Ra from which the hull is built are copies of like elements' compounds, so a missing competing phase is likelier than usual.", "In our tests on five chlorides and bromides, the gap in r²SCAN with a U was up to 1.5 eV too narrow. We have tested no fluoride, whose gap may be several eV too narrow.", "r²SCAN+U can choose the wrong magnetic order, or give one to a crystal that really has none."], "caution": "Some of these results are doubtful; see the notes after them.", "structure": {"cell": {"a": 6.179, "c": 11.374}, "sites": [["Ra", "4a", 0, 0, 0.25], ["Cr", "4d", 0, 0.5, 0], ["F", "16l", 0.1605, 0.6605, 0.1204]], "relaxed_in": "r²SCAN+U (U = 1 eV on Cr)", "starting_structure": "a calculated one, made by putting other elements into a structure from the Materials Project or the Crystallography Open Database, with its cell estimated from like compounds, by learned potentials and a fit to DFT's volumes"}, "values": {"neel_temperature_K": null, "mean_field_temperature_K": null, "curie_weiss_temperature_K": -0.9, "model_keeps_the_order": false, "magnon_bandwidth_meV": null, "mean_spins_with_what_they_induce_μB": {"Cr": 4.0}, "chief_couplings": [{"pair": "Cr–Cr", "distance_Å": 4.37, "neighbours": 4, "spins": "opposed", "J_meV": -0.05}, {"pair": "Cr–Cr", "distance_Å": 5.69, "neighbours": 2, "spins": "opposed", "J_meV": 0.02}, {"pair": "Cr–Cr", "distance_Å": 6.18, "neighbours": 4, "spins": "parallel", "J_meV": -0.01}, {"pair": "Cr–Cr", "distance_Å": 7.17, "neighbours": 4, "spins": "parallel", "J_meV": -0.01}, {"pair": "Cr–Cr", "distance_Å": 7.17, "neighbours": 4, "spins": "parallel", "J_meV": 0.01}, {"pair": "Cr–Cr", "distance_Å": 8.4, "neighbours": 8, "spins": "opposed", "J_meV": 0.0}, {"pair": "Cr–Cr", "distance_Å": 8.74, "neighbours": 2, "spins": "parallel", "J_meV": -0.01}]}, "ground_state": {"method": "r²SCAN+U", "program": "dft", "energy_above_hull_meV_per_atom": 68, "magnetic_order": "antiferromagnetic", "kind_of_order_is_decided_in_this_method": false}, "notes_on_the_results": {"notes": ["They are fitted to E = −Σ J e·e over pairs of unit vectors, so a positive J favours parallel spins. There are 7 couplings, out to 8.7 Å, which take in those of longer bonds. The fit has no separate term for one bond within that reach, at 8.74 Å, so its coupling is either missing or taken in by others. The fit misses the energies by 0.00 meV per spin, where those energies span 0.24 meV per spin.", "All of one atom's couplings add up to: Cr +0.11 meV. In such a sum each counts as positive where it favours this order. In the model, parallel spins lie 0.17 meV per spin above this order, with the structure held.", "Cooled in UppASD, the model ends in another collinear order, 0.04 meV per spin below this order. That gain is 40.9% of the cooled state's energy. In that state the Cr–Cr pairs at 5.69 Å that are opposed in this order have a mean cosine of +1.00, and the Cr–Cr pairs at 7.17 Å that are parallel in this order have a mean cosine of −1.00.", "In a classical Monte Carlo (UppASD) the cooled state orders at 0.40 K, against 0.70 K in mean field. Since that state isn't the collinear order that was calculated, neither of its temperatures is given as a value.", "The remaining notes are on the crystal's structure and ground state.", "The lowest calculated mixture of competing phases rests on the fitted energy of Cr, with which that metal's compounds are usually off by 0.1 eV for each of its atoms, and seldom by over 0.3. Alloys and other metal-rich compounds of Cr are left out in r²SCAN+U, and one of them might lower the mixture.", "The magnetic order is undecided, since the lowest states are too close to rank with confidence.", "The gap depends on the order: in r²SCAN+U and on the same k-points, another state, with a net moment of 4.0 μB per formula unit, has a gap that is 0.31 eV narrower."]}, "run_times": {"this_property": ["r²SCAN+U single point, 11 runs (spin-polarised): from 40 s (12 atoms, 75 k-points) to 2.7 min (24 atoms, 32 k-points) on 4 vCPUs (Intel Xeon), summing to 19 min.", "r²SCAN+U single point, 3 runs (24 atoms, 24 k-points, spin-polarised): 25 to 43 s each on 16 vCPUs (Intel Xeon), summing to 98 s.", "UppASD, classical Heisenberg Monte Carlo temperature scan with the model's ground state (2 spins and 28 couplings per cell, supercells of some thousands of spins): 20 s on 16 vCPUs (AMD EPYC).", "Together these used 1.8 vCPU-hours."]}}